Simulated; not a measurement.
{"formula": "DyNbO4", "space_group": "C2/c", "property": "elastic stiffness", "method": {"name": "r²SCAN, from the stresses under strains of about 1% with the atoms relaxed, at 0 K", "program": "our DFT code", "known_error": "In our tests of r²SCAN on semiconductors and insulators without moments, the bulk modulus was typically 6% from the measured one (167 crystals), and the shear modulus 4%, mostly too high (57)."}, "notes": ["The constants are the independent ones, in Voigt's notation, with x along a and y in the plane of a and b.", "The first three moduli are a polycrystal's, as Hill's means of Reuss's and Voigt's bounds, and they give the sound speeds and the Debye temperature. The hydrostatic bulk modulus is a single crystal's, in the limit of zero pressure. The minimum conductivity is Cahill's estimate of what vibrations alone would carry in the same solid fully disordered, at high temperature, and isn't the crystal's.", "An elastically stable crystal can still have unstable vibrations.", "With 4f held in the core, any softening from those electrons' order or their response to a strain is left out. In our tests on 19 such crystals of trivalent lanthanides, eight of them elements, the bulk modulus was typically 4% from the measured one.", "The remaining notes are on the crystal's structure and ground state.", "Dy is calculated as trivalent, with its 4f electrons held in the core, so their moment and levels are left out. Its PAW file is pslibrary's, regenerated with an added f projector that was set by agreement with VASP.", "The gap in r²SCAN is usually too narrow, but the 4f levels that are left out, above all Pr's and Tb's, can really lie inside a wide gap, and make the real one narrower still."], "structure": {"cell": {"a": 7.08, "b": 10.964, "c": 5.09, "beta": 131.88}, "sites": [["Dy", "4e", 0, 0.1283, 0.25], ["Nb", "4e", 0, 0.6084, 0.25], ["O", "8f", 0.1606, 0.2893, 0.6616], ["O", "8f", 0.2475, 0.4676, 0.2017]], "relaxed_in": "r²SCAN", "starting_structure": "a calculated one from the Materials Project"}, "values": {"bulk_modulus_GPa": 156, "shear_modulus_GPa": 64.6, "young_modulus_GPa": 170, "poisson_ratio": 0.32, "elastically_stable": true, "elastic_constants_GPa": {"C11": 240, "C12": 78.9, "C13": 159, "C22": 239, "C23": 94.2, "C33": 285, "C44": 58.6, "C55": 86.4, "C66": 56.7, "C15": 28.3, "C25": -2.4, "C35": -26.3, "C46": -0.4}, "density_g_per_cm3": 7.21, "hydrostatic_bulk_modulus_GPa": 153, "bulk_modulus_bounds_GPa": [153, 159], "shear_modulus_bounds_GPa": [60.1, 69.2], "universal_anisotropy_index": 0.79, "bulk_over_shear_modulus": 2.41, "young_moduli_along_x_y_z_GPa": [127, 204, 149], "linear_compressibilities_along_x_y_z_per_TPa": [2.52, 2.91, 1.1], "longitudinal_sound_speed_km_per_s": 5.79, "transverse_sound_speed_km_per_s": 2.99, "mean_sound_speed_km_per_s": 3.35, "debye_temperature_K": 433, "minimum_lattice_thermal_conductivity_W_per_m_K": 1.2}, "ground_state": {"method": "r²SCAN", "program": "our DFT code", "energy_above_hull_meV_per_atom": 0, "magnetic_order_without_4f_moments": "none"}, "run_times": {"this_property": ["Our DFT code, r²SCAN relaxation in a fixed cell for the elastic constants, 6 runs (12 atoms, 128 k-points): from 15 s (5 steps) to 28 s (6 steps) on 4 vCPUs, summing to 2.2 min.", "Our DFT code, r²SCAN relaxation in a fixed cell for the elastic constants, 3 runs (12 atoms, 128 k-points, 5 steps): 4 s each on one H100 GPU, summing to 11 s.", "Together these used 8.7 vCPU-minutes and 11 s of an H100."]}}